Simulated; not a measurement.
{"series": "X• + H₂ → X–H + H (X is the site's own atom), at the dangling bond that H114 leaves in a stack of HfO₂/SiO₂ on Si(001), and in stacks of the same bonding, by the channel's share of Ge", "what_changes": "the channel's share of Ge", "about": "These values are gathered from the members' own records, and the series may have further members that aren't given here. A pair of members is compared in the methods that have both. The methods disagree on it if two put it in opposite orders, each by more than any stated margin, and it's otherwise too close to tell if one is within that margin. Signs are counted likewise. A percentage is null where the mean size is within the margin. Agreement between methods doesn't show that they're right.", "quantities": [{"quantity": "the barrier from the start, in eV", "methods_and_checks": ["Plane-wave PAW DFT, with waves that fade out about a cutoff of 510 eV and end at 561, the one k-point (¼, ¼, ¼) and 0.01 eV of Gaussian smearing. A learned potential proposed each route, and r²SCAN and HSE06 each relaxed its ends and its elastic band, unless a member's note says otherwise. The other hybrids are single points on HSE06's path, and the other functionals on r²SCAN's. Each member has its own lowest route, so the partner atoms can differ, as well as what the series changes. A route has a start and an end. Each is this route's own local minimum, with the reactants or the products side by side, and their lowest form can lie well under it. A site alone was relaxed once from the clean stack's structure, with no search for lower forms. Against 10 measured activation energies of H₂'s reaction with dangling bonds and of the H's loss, with zero-point terms, HSE06 was 0.35 eV off on average (16% of their size). That missed our marks, but beat predicting no change between like cases. The others' mean misses were: HISS 0.36 eV (17%), r²SCAN 0.39 eV (18%). At the Si and Ge of a channel, its barriers counted from H₂ in the gas were on average 0.33 eV too low (21%), and its energies to free an H atom 0.48 eV too high (18%). Some of the measured barriers count from H₂ dissolved in the oxide, which could move that first error by 0.1 eV (6%) either way. Those are all in Si, SiGe, SiC or SiO₂, and no other material's, passivant's or step's energy was checked."], "members": [{"member": "0%: a dangling bond on Si, backed by two Si and one O, with Si", "note": "In HSE06 and r²SCAN the H that is given off ends bonded to Hf266, and not as a free atom.", "HSE06": 1.02, "HISS": 1.01, "LC-ωPBE": 1.0, "r²SCAN": 1.01, "r²SCAN+rVV10": 1.02, "RPBE": 1.07}, {"member": "25%: a dangling bond on Si, backed by two Ge and one O, with Si₀.₇₅Ge₀.₂₅", "note": "In HSE06 and r²SCAN the H that is given off ends bonded to Hf266, and not as a free atom.", "HSE06": 1.0, "HISS": 0.99, "LC-ωPBE": 0.97, "r²SCAN": 0.99, "r²SCAN+rVV10": 0.99, "RPBE": 1.05}, {"member": "50%: a dangling bond on Si, backed by one Ge, one O and one Si, with Si₀.₅Ge₀.₅", "note": "In HSE06 and r²SCAN the H that is given off ends bonded to Hf266, and not as a free atom. In r²SCAN another route's end, with the products placed otherwise, lies 0.42 eV under this one's, so the barrier from there is that much higher. The two paths differ in whether Hf266–H290 changes, so some of the functionals' spread may come from that.", "HSE06": 1.0, "HISS": 0.99, "LC-ωPBE": 0.98, "r²SCAN": 0.99, "r²SCAN+rVV10": 1.0, "RPBE": 1.04}], "agreement": {"margin": 0.05, "all methods": {"on_each_member's_sign": {"agree": 3, "disagree": 0}, "on_each_pair's_order": {"agree": 0, "disagree": 0, "too_close_to_tell": 3}}, "HISS against HSE06": {"on_each_member's_sign": {"agree": 3, "disagree": 0}, "on_each_pair's_order": {"agree": 0, "disagree": 0, "too_close_to_tell": 3}, "mean_difference": -0.01, "mean_absolute_difference_as_percent_of_the_mean_size": 1.0, "mean_absolute_difference_in_changes_between_members_as_percent_of_their_mean_size": null}, "LC-ωPBE against HSE06": {"on_each_member's_sign": {"agree": 3, "disagree": 0}, "on_each_pair's_order": {"agree": 0, "disagree": 0, "too_close_to_tell": 3}, "mean_difference": -0.0233, "mean_absolute_difference_as_percent_of_the_mean_size": 2.3, "mean_absolute_difference_in_changes_between_members_as_percent_of_their_mean_size": null}, "r²SCAN against HSE06": {"on_each_member's_sign": {"agree": 3, "disagree": 0}, "on_each_pair's_order": {"agree": 0, "disagree": 0, "too_close_to_tell": 3}, "mean_difference": -0.01, "mean_absolute_difference_as_percent_of_the_mean_size": 1.0, "mean_absolute_difference_in_changes_between_members_as_percent_of_their_mean_size": null}, "r²SCAN+rVV10 against HSE06": {"on_each_member's_sign": {"agree": 3, "disagree": 0}, "on_each_pair's_order": {"agree": 0, "disagree": 0, "too_close_to_tell": 3}, "mean_difference": -0.00333, "mean_absolute_difference_as_percent_of_the_mean_size": 0.3, "mean_absolute_difference_in_changes_between_members_as_percent_of_their_mean_size": null}, "RPBE against HSE06": {"on_each_member's_sign": {"agree": 3, "disagree": 0}, "on_each_pair's_order": {"agree": 0, "disagree": 0, "too_close_to_tell": 3}, "mean_difference": 0.0467, "mean_absolute_difference_as_percent_of_the_mean_size": 4.6, "mean_absolute_difference_in_changes_between_members_as_percent_of_their_mean_size": null}}}, {"quantity": "the top's height over the separated reactants, with the site neutral, any molecule in the gas and any carrier at the band edge of the material that each member names, in eV", "methods_and_checks": ["Plane-wave PAW DFT, with waves that fade out about a cutoff of 510 eV and end at 561, the one k-point (¼, ¼, ¼) and 0.01 eV of Gaussian smearing. A learned potential proposed each route, and r²SCAN and HSE06 each relaxed its ends and its elastic band, unless a member's note says otherwise. The other hybrids are single points on HSE06's path, and the other functionals on r²SCAN's. Each member has its own lowest route, so the partner atoms can differ, as well as what the series changes. A route has a start and an end. Each is this route's own local minimum, with the reactants or the products side by side, and their lowest form can lie well under it. A site alone was relaxed once from the clean stack's structure, with no search for lower forms. Against 10 measured activation energies of H₂'s reaction with dangling bonds and of the H's loss, with zero-point terms, HSE06 was 0.35 eV off on average (16% of their size). That missed our marks, but beat predicting no change between like cases. The others' mean misses were: HISS 0.36 eV (17%), r²SCAN 0.39 eV (18%). At the Si and Ge of a channel, its barriers counted from H₂ in the gas were on average 0.33 eV too low (21%), and its energies to free an H atom 0.48 eV too high (18%). Some of the measured barriers count from H₂ dissolved in the oxide, which could move that first error by 0.1 eV (6%) either way. Those are all in Si, SiGe, SiC or SiO₂, and no other material's, passivant's or step's energy was checked."], "members": [{"member": "0%: a dangling bond on Si, backed by two Si and one O, with Si", "note": "In HSE06 and r²SCAN the H that is given off ends bonded to Hf266, and not as a free atom.", "HSE06": 0.91, "HISS": 0.86, "LC-ωPBE": 0.89, "r²SCAN": 0.84, "r²SCAN+rVV10": 0.74, "RPBE": 1.14}, {"member": "25%: a dangling bond on Si, backed by two Ge and one O, with Si₀.₇₅Ge₀.₂₅", "note": "In HSE06 and r²SCAN the H that is given off ends bonded to Hf266, and not as a free atom.", "HSE06": 0.89, "HISS": 0.84, "LC-ωPBE": 0.86, "r²SCAN": 0.81, "r²SCAN+rVV10": 0.71, "RPBE": 1.13}, {"member": "50%: a dangling bond on Si, backed by one Ge, one O and one Si, with Si₀.₅Ge₀.₅", "note": "In HSE06 and r²SCAN the H that is given off ends bonded to Hf266, and not as a free atom. In r²SCAN another route's end, with the products placed otherwise, lies 0.42 eV under this one's, so the barrier from there is that much higher. The two paths differ in whether Hf266–H290 changes, so some of the functionals' spread may come from that.", "HSE06": 0.89, "HISS": 0.84, "LC-ωPBE": 0.87, "r²SCAN": 0.82, "r²SCAN+rVV10": 0.72, "RPBE": 1.12}], "agreement": {"margin": 0.05, "all methods": {"on_each_member's_sign": {"agree": 3, "disagree": 0}, "on_each_pair's_order": {"agree": 0, "disagree": 0, "too_close_to_tell": 3}}, "HISS against HSE06": {"on_each_member's_sign": {"agree": 3, "disagree": 0}, "on_each_pair's_order": {"agree": 0, "disagree": 0, "too_close_to_tell": 3}, "mean_difference": -0.05, "mean_absolute_difference_as_percent_of_the_mean_size": 5.6, "mean_absolute_difference_in_changes_between_members_as_percent_of_their_mean_size": null}, "LC-ωPBE against HSE06": {"on_each_member's_sign": {"agree": 3, "disagree": 0}, "on_each_pair's_order": {"agree": 0, "disagree": 0, "too_close_to_tell": 3}, "mean_difference": -0.0233, "mean_absolute_difference_as_percent_of_the_mean_size": 2.6, "mean_absolute_difference_in_changes_between_members_as_percent_of_their_mean_size": null}, "r²SCAN against HSE06": {"on_each_member's_sign": {"agree": 3, "disagree": 0}, "on_each_pair's_order": {"agree": 0, "disagree": 0, "too_close_to_tell": 3}, "mean_difference": -0.0733, "mean_absolute_difference_as_percent_of_the_mean_size": 8.2, "mean_absolute_difference_in_changes_between_members_as_percent_of_their_mean_size": null}, "r²SCAN+rVV10 against HSE06": {"on_each_member's_sign": {"agree": 3, "disagree": 0}, "on_each_pair's_order": {"agree": 0, "disagree": 0, "too_close_to_tell": 3}, "mean_difference": -0.173, "mean_absolute_difference_as_percent_of_the_mean_size": 19.3, "mean_absolute_difference_in_changes_between_members_as_percent_of_their_mean_size": null}, "RPBE against HSE06": {"on_each_member's_sign": {"agree": 3, "disagree": 0}, "on_each_pair's_order": {"agree": 0, "disagree": 0, "too_close_to_tell": 3}, "mean_difference": 0.233, "mean_absolute_difference_as_percent_of_the_mean_size": 26.0, "mean_absolute_difference_in_changes_between_members_as_percent_of_their_mean_size": null}}}, {"quantity": "the reaction energy between the separated reactants and products, in eV", "methods_and_checks": ["Plane-wave PAW DFT, with waves that fade out about a cutoff of 510 eV and end at 561, the one k-point (¼, ¼, ¼) and 0.01 eV of Gaussian smearing. A learned potential proposed each route, and r²SCAN and HSE06 each relaxed its ends and its elastic band, unless a member's note says otherwise. The other hybrids are single points on HSE06's path, and the other functionals on r²SCAN's. Each member has its own lowest route, so the partner atoms can differ, as well as what the series changes. A route has a start and an end. Each is this route's own local minimum, with the reactants or the products side by side, and their lowest form can lie well under it. A site alone was relaxed once from the clean stack's structure, with no search for lower forms. Against 10 measured activation energies of H₂'s reaction with dangling bonds and of the H's loss, with zero-point terms, HSE06 was 0.35 eV off on average (16% of their size). That missed our marks, but beat predicting no change between like cases. The others' mean misses were: HISS 0.36 eV (17%), r²SCAN 0.39 eV (18%). At the Si and Ge of a channel, its barriers counted from H₂ in the gas were on average 0.33 eV too low (21%), and its energies to free an H atom 0.48 eV too high (18%). Some of the measured barriers count from H₂ dissolved in the oxide, which could move that first error by 0.1 eV (6%) either way. Those are all in Si, SiGe, SiC or SiO₂, and no other material's, passivant's or step's energy was checked."], "members": [{"member": "0%: a dangling bond on Si, backed by two Si and one O, with Si", "note": "In HSE06 and r²SCAN the H that is given off ends bonded to Hf266, and not as a free atom.", "HSE06": 0.89, "HISS": 0.82, "LC-ωPBE": 0.79, "r²SCAN": 1.02, "r²SCAN+rVV10": 1.0, "RPBE": 1.09}, {"member": "25%: a dangling bond on Si, backed by two Ge and one O, with Si₀.₇₅Ge₀.₂₅", "note": "In HSE06 and r²SCAN the H that is given off ends bonded to Hf266, and not as a free atom.", "HSE06": 0.89, "HISS": 0.81, "LC-ωPBE": 0.76, "r²SCAN": 1.01, "r²SCAN+rVV10": 0.99, "RPBE": 1.1}, {"member": "50%: a dangling bond on Si, backed by one Ge, one O and one Si, with Si₀.₅Ge₀.₅", "note": "In HSE06 and r²SCAN the H that is given off ends bonded to Hf266, and not as a free atom. In r²SCAN another route's end, with the products placed otherwise, lies 0.42 eV under this one's, so the barrier from there is that much higher. The two paths differ in whether Hf266–H290 changes, so some of the functionals' spread may come from that.", "HSE06": 0.89, "HISS": 0.81, "LC-ωPBE": 0.77, "r²SCAN": 1.02, "r²SCAN+rVV10": 1.0, "RPBE": 1.1}], "agreement": {"margin": 0.05, "all methods": {"on_each_member's_sign": {"agree": 3, "disagree": 0}, "on_each_pair's_order": {"agree": 0, "disagree": 0, "too_close_to_tell": 3}}, "HISS against HSE06": {"on_each_member's_sign": {"agree": 3, "disagree": 0}, "on_each_pair's_order": {"agree": 0, "disagree": 0, "too_close_to_tell": 3}, "mean_difference": -0.0767, "mean_absolute_difference_as_percent_of_the_mean_size": 8.6, "mean_absolute_difference_in_changes_between_members_as_percent_of_their_mean_size": null}, "LC-ωPBE against HSE06": {"on_each_member's_sign": {"agree": 3, "disagree": 0}, "on_each_pair's_order": {"agree": 0, "disagree": 0, "too_close_to_tell": 3}, "mean_difference": -0.117, "mean_absolute_difference_as_percent_of_the_mean_size": 13.1, "mean_absolute_difference_in_changes_between_members_as_percent_of_their_mean_size": null}, "r²SCAN against HSE06": {"on_each_member's_sign": {"agree": 3, "disagree": 0}, "on_each_pair's_order": {"agree": 0, "disagree": 0, "too_close_to_tell": 3}, "mean_difference": 0.127, "mean_absolute_difference_as_percent_of_the_mean_size": 14.2, "mean_absolute_difference_in_changes_between_members_as_percent_of_their_mean_size": null}, "r²SCAN+rVV10 against HSE06": {"on_each_member's_sign": {"agree": 3, "disagree": 0}, "on_each_pair's_order": {"agree": 0, "disagree": 0, "too_close_to_tell": 3}, "mean_difference": 0.107, "mean_absolute_difference_as_percent_of_the_mean_size": 12.0, "mean_absolute_difference_in_changes_between_members_as_percent_of_their_mean_size": null}, "RPBE against HSE06": {"on_each_member's_sign": {"agree": 3, "disagree": 0}, "on_each_pair's_order": {"agree": 0, "disagree": 0, "too_close_to_tell": 3}, "mean_difference": 0.207, "mean_absolute_difference_as_percent_of_the_mean_size": 23.2, "mean_absolute_difference_in_changes_between_members_as_percent_of_their_mean_size": null}}}]}